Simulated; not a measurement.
{"material": "amorphous Al₆₃Si₃₇ oxynitride with 37% N", "family": "silicate, aluminate and oxynitride glasses", "design": {"Al": 63, "Mg": 0, "Sr": 0, "La": 0, "Y": 0, "Sc": 0, "Ta": 0, "Ti": 0, "nitrogen": 37}, "nominal_atomic_percent": {"Al": 26.01, "Si": 15.28, "O": 36.99, "N": 21.72}, "method": "A learned potential (a NEP fitted to r²SCAN) cooled 16 melts of about 402 atoms from 3681 K at 7 K/ps in LAMMPS. Anions were kept from pairing in the melts, and any percentage of N in the name is of the anions. The densities and neighbours are the potential's, at 300 K, over the 16 that stayed amorphous. The mean coordination counts the anions around a cation, which lie within 2.4 Å of Al and 2.1 Å of Si, or 0.1 Å more for nitrogen. The neighbours are counted in the same way. The rest are means over small cells, which the potential quenched faster. r²SCAN in the DFT code relaxed the atoms without spin, in a cell whose volume the potential had set, and HSE06 was run on the result. A gap lies between a cell's highest filled and lowest empty levels at Γ, so tail and defect states count. The formation energy is from the elements' crystals and O₂ and N₂ molecules, with no correction. The quench is many orders of magnitude faster than any real melt's, and the glass has no hydrogen or pores, so a deposited film may be denser or lighter. This composition may crystallise, unmix or lose nitrogen when it is really melted.", "check_against_measurements": {"summary": "This method's density was compared with 56 measurements on bulk silicate, aluminate and oxynitride glasses, of which 23 were new after the potential's last refit. It was 4% low on average and 11% low at worst, in the only glass with Ta, and a change between two glasses was off by 3.7% (root mean square). Only one glass had Ti, and every one with nitrogen also had Mg, Sr, Sc, Y or La. The number density is the same quantity over the known mean mass, so it has the same errors. No deposited film was compared, and nor was any gap, formation energy or coordination number.", "properties": {"density": {"bar": "met", "least_change_taken_as_resolved": "8%"}, "number density": {"bar": "met", "least_change_taken_as_resolved": "8%"}}}, "density_g_per_cm3": {"mean": 2.896, "standard_error": 0.007}, "atoms_per_nm3": {"mean": 86.03, "standard_error": 0.206}, "mean_coordination": {"mean": 4.197, "standard_error": 0.007}, "formation_energy_ev_per_atom": {"mean": -2.289, "standard_error": 0.007}, "r2scan_gap_ev": {"mean": 3.339, "standard_error": 0.159}, "hse06_gap_ev": {"mean": 4.234, "standard_error": 0.164}, "each_glass_density_g_per_cm3": [2.91, 2.9, 2.944, 2.932, 2.857, 2.927, 2.886, 2.853, 2.88, 2.913, 2.905, 2.859, 2.919, 2.884, 2.87, 2.891], "neighbours": {"Al": {"O": {"number": 2.808, "distance_angstrom": 1.838}, "N": {"number": 1.507, "distance_angstrom": 1.905}}, "Si": {"O": {"number": 1.816, "distance_angstrom": 1.662}, "N": {"number": 2.18, "distance_angstrom": 1.726}}}, "small_cells": {"asked": 6, "relaxed": 6, "with_hse06": 6, "whose_relaxation_ended_early": 0, "with_crystalline_order": 0}, "run_times": ["a learned potential's quench at 7 K/ps in LAMMPS, 4 melts to a run, 4 runs (402 atoms): 4,889 to 5,188 s each on 4 vCPUs (AMD EPYC).", "a learned potential's quench of 6 small cells in LAMMPS (80 atoms): 281 s on 4 vCPUs (AMD EPYC).", "r²SCAN relaxation, 6 runs (80 to 82 atoms): 16 to 31 s each on 16 vCPUs (AMD EPYC, Intel Xeon).", "r²SCAN single point, 6 runs (80 to 82 atoms): 5 to 14 s each on 16 vCPUs (AMD EPYC, Intel Xeon).", "HSE06 single point, 6 runs (80 to 82 atoms): 11 to 37 s each on 16 vCPUs (AMD EPYC, Intel Xeon)."]}